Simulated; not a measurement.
{"formula": "BaZnP2O7", "space_group": "P-1", "property": "formation and cohesive energy", "units": {"formation energy": "eV per atom", "cohesive energy": "eV per atom"}, "notes": ["The measured volume is a single paper's, mostly at room temperature, and other papers' can differ from it by 1 or 2%.", "These energies are for 0 K, without zero-point motion, and without spin–orbit coupling unless their method names it.", "The starting structure is a measured one from the Crystallography Open Database, with 22 atoms in the primitive cell.", "A method without structure_from relaxed the crystal itself. Its time sums all of its runs on this crystal, with any search of magnetic orders. A method with structure_from starts from that ground state, whose runs its time leaves out, and so does one with relaxed_again_from, which then relaxes the crystal by its own method. Runs on elements and free atoms, which many crystals share, are mostly left out too. Machines differ, so like runs' times can differ severalfold. K-points are counted before symmetry."], "calculated": {"the local density approximation": [{"method": "LDA", "program": "dft", "notes": ["Its PAW files were made for PBE, and in tests two programs' LDA formation energies typically differed by 0.01 eV per atom, and by 0.02 in oxides."], "values": {"formation energy": -2.725}, "volume_above_measured_percent": -4.7, "vCPU_hours": 0.44, "longest_run": "LDA relaxation (22 atoms, 36 k-points, 8 steps): 40 s on 16 vCPUs (AMD EPYC)"}], "GGAs": [{"method": "BLYP", "program": "dft", "values": {"formation energy": -2.415}, "volume_above_measured_percent": 12.1, "vCPU_hours": 0.37, "longest_run": "BLYP single point (22 atoms, 128 k-points): 36 s on 16 vCPUs (AMD EPYC)"}, {"method": "PBE", "program": "dft", "values": {"formation energy": -2.385}, "volume_above_measured_percent": 6.3, "vCPU_hours": 0.21, "longest_run": "PBE single point (22 atoms, 36 k-points, spin-polarised): 26 s on 4 vCPUs (AMD EPYC)"}, {"method": "PBEsol", "program": "dft", "values": {"formation energy": -2.47}, "volume_above_measured_percent": 0.2, "vCPU_hours": 0.22, "longest_run": "PBEsol single point (22 atoms, 36 k-points, spin-polarised): 28 s on 4 vCPUs (AMD EPYC)"}, {"method": "revPBE", "program": "dft", "values": {"formation energy": -2.247}, "volume_above_measured_percent": 13.9, "vCPU_hours": 0.25, "longest_run": "revPBE single point (22 atoms, 36 k-points, spin-polarised): 28 s on 4 vCPUs (AMD EPYC)"}, {"method": "RPBE", "program": "dft", "values": {"formation energy": -2.241}, "volume_above_measured_percent": 16.6, "vCPU_hours": 0.29, "longest_run": "RPBE single point (22 atoms, 36 k-points, spin-polarised): 25 s on 4 vCPUs (AMD EPYC)"}], "GGAs with dispersion forces": [{"method": "PBE+D3", "program": "dft", "values": {"formation energy": -2.438}, "volume_above_measured_percent": 1.2, "vCPU_hours": 0.3, "longest_run": "PBE+D3 single point with band energies (22 atoms, 36 k-points, bands at 100 k-points): 31 s on 16 vCPUs (AMD EPYC)"}, {"method": "revPBE+D3", "program": "dft", "values": {"formation energy": -2.343}, "volume_above_measured_percent": 0.9, "vCPU_hours": 0.36, "longest_run": "revPBE+D3 single point (22 atoms, 140 k-points): 45 s on 16 vCPUs (AMD EPYC)"}], "meta-GGAs": [{"method": "r²SCAN", "program": "dft", "values": {"formation energy": -2.625, "cohesive energy": 5.37}, "volume_above_measured_percent": 0.8, "vCPU_hours": 0.27, "longest_run": "r²SCAN single point with band energies (22 atoms, 36 k-points, bands at 7 k-points): 18 s on 4 vCPUs (AMD EPYC)"}, {"method": "r²SCAN+D3", "program": "dft", "values": {"formation energy": -2.656}, "volume_above_measured_percent": -1.1, "vCPU_hours": 0.23, "longest_run": "r²SCAN+D3 relaxation (22 atoms, 36 k-points, 8 steps): 11 s on 16 vCPUs (Intel Xeon)"}, {"method": "r²SCAN+D4", "program": "dft", "values": {"formation energy": -2.664}, "volume_above_measured_percent": -0.8, "vCPU_hours": 0.35, "longest_run": "r²SCAN+D4 single point with band energies (22 atoms, 36 k-points, bands at 100 k-points): 22 s on 16 vCPUs (Intel Xeon)"}, {"method": "r²SCAN+rVV10", "program": "dft", "values": {"formation energy": -2.673, "cohesive energy": 5.49}, "volume_above_measured_percent": -1.5, "vCPU_hours": 0.55, "longest_run": "r²SCAN+rVV10 relaxation (22 atoms, 36 k-points, 8 steps): 50 s on 16 vCPUs (AMD EPYC)"}], "hybrid functionals": [{"method": "B3LYP", "program": "dft", "values": {"formation energy": -2.59}, "volume_above_measured_percent": 7.4, "vCPU_hours": 0.94, "longest_run": "B3LYP relaxation (22 atoms, 12 k-points, 10 steps): 70 s on 16 vCPUs (Intel Xeon)"}, {"method": "HSE06", "program": "dft", "values": {"formation energy": -2.532}, "volume_above_measured_percent": 3.1, "vCPU_hours": 1.2, "longest_run": "HSE06 relaxation (22 atoms, 12 k-points, 9 steps): 2.5 min on 16 vCPUs (AMD EPYC)"}, {"method": "HSE06+D3", "program": "dft", "values": {"formation energy": -2.591}, "volume_above_measured_percent": -2.0, "vCPU_hours": 0.95, "longest_run": "r²SCAN+rVV10 relaxation (22 atoms, 36 k-points, 8 steps): 50 s on 16 vCPUs (AMD EPYC)"}, {"method": "HSEsol", "program": "dft", "values": {"formation energy": -2.609}, "volume_above_measured_percent": -1.2, "vCPU_hours": 3.5, "longest_run": "HSEsol relaxation (22 atoms, 12 k-points, 9 steps): 11 min on 16 vCPUs (Intel Xeon)"}, {"method": "PBE0", "program": "dft", "values": {"formation energy": -2.542}, "volume_above_measured_percent": 2.8, "vCPU_hours": 1.3, "longest_run": "PBE0 relaxation (22 atoms, 12 k-points, 8 steps): 2.3 min on 16 vCPUs (AMD EPYC)"}, {"method": "r²SCAN0", "program": "dft", "values": {"formation energy": -2.705}, "volume_above_measured_percent": -0.4, "vCPU_hours": 0.71, "longest_run": "r²SCAN0 relaxation (22 atoms, 12 k-points, 8 steps): 55 s on 16 vCPUs (Intel Xeon)"}, {"method": "r²SCANh", "program": "dft", "values": {"formation energy": -2.659}, "volume_above_measured_percent": 0.3, "vCPU_hours": 0.98, "longest_run": "r²SCANh relaxation (22 atoms, 12 k-points, 6 steps): 1.7 min on 16 vCPUs (AMD EPYC)"}]}, "notes_on_the_results": {"notes_on_several_methods": [{"methods": "all", "note": "Its formation energy is from bcc Ba (space group Im-3m), hcp Zn (space group P6_3/mmc), black P (space group Cmce; measured enthalpies usually start from red P or else from white P, which lies higher) and O₂ molecules."}]}}